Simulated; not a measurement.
{"material": "amorphous Ga₁₇As₇Sn₅Se₇₁", "family": "selector and phase-change alloys", "design": {"base": "Se", "second": "As", "second_percent": 7, "third": "Ga", "third_percent": 17, "fourth": "Sn", "fourth_percent": 5}, "nominal_atomic_percent": {"As": 7.0, "Ga": 17.0, "Se": 71.0, "Sn": 5.0}, "method": "One cell of this glass, which learned potentials quenched from the melt and DFT then relaxed. One cell's values scatter about the glass's. The melts were cooled under a load, which was chosen to bring six trial glasses near their measured densities. So fast a quench leaves more disorder than a real glass has, and the composition may really crystallise or unmix. VASP then calculated the cells in r²SCAN+rVV10 at one k-point, without spin. A cell counts as relaxed if no force is over 0.15 eV/Å. A learned potential proposes how the ions follow a strain or a field, and directions in which it slides are pinned. That can leave one cell's modulus a fifth too high. The moduli are Voigt's averages, an upper bound. Neighbours are counted within 0.4 Å of the sum of their covalent radii but not across four-membered rings, and their means are over the atoms. The mean bond length averages each kind of bond's median. The formation energy is from the elements' crystals and molecules, whose runs had their own cutoff and k-meshes, with no correction. The electrons' responses are plain r²SCAN's. The spectrum is of independent electrons on a finer mesh, with the empty bands raised by HSE06's shift. Tauc's line is fitted where α is 100,000 to 400,000 per cm. The index is at 1550 nm, from that spectrum alone. The index leaves out the defects' absorption, below the Tauc gap or under 0.25 eV in r²SCAN. A nearly gapless cell's index can be a fifth from the others'.", "check_against_measurements": {"summary": "Against measurements on chalcogenide films and glasses, this method's mean error, and its root-mean-square error in a change, were: density 3% low and 4% (32 cases, and 1 with no value); Young's modulus 14% low and 20% (32 cases); index 7% high and 11% (18 cases); dielectric constant κ 4% high and 24% (8 cases, and 2 with no value); Tauc gap 22% low and 29% (27 cases). Over amorphous materials of all sorts, they were 1% high and 2% for 50 bond lengths, and 1% high and 13% for 53 coordination numbers. Between like materials the Tauc gap did no better than predicting no change. There were too few cases to judge dielectric constant κ. No formation energy or thermal conductivity was compared.", "properties": {"density": {"bar": "met", "least_change_taken_as_resolved": "10%"}, "Young's modulus": {"bar": "missed, with an error in a change of 20%, against a bar of 13% and 44% for predicting no change", "least_change_taken_as_resolved": "22%"}, "refractive index": {"bar": "missed, with an error in a change of 11%, against a bar of 3.5% and 22% for predicting no change", "least_change_taken_as_resolved": "13%"}, "mean bond length": {"bar": "missed, with an error in a change of 2.7% among films, against a bar of 2% and 22% for predicting no change", "least_change_taken_as_resolved": "4%"}, "mean coordination number": {"bar": "missed, with an error in a change of 13% (15% among films), against a bar of 10% and 69% for predicting no change", "least_change_taken_as_resolved": "17%"}}, "failed": {"Tauc gap, between like materials": "an error in a change of 29%, against a bar of 9% and 24% for predicting no change"}}, "atoms_in_the_cell": {"As": 7, "Ga": 17, "Se": 71, "Sn": 5}, "density_g_per_cm3": 4.71, "youngs_modulus_gpa": 24.884, "mean_coordination": 2.72, "mean_bond_length_angstrom": 2.456, "formation_energy_ev_per_atom": -0.273, "bulk_modulus_gpa": 17.207, "shear_modulus_gpa": 9.883, "failures": [], "structure_from_the_learned_potential": {"cubic_cell_side_angstrom": 14.123, "positions_angstrom": {"As": [[11.318, 14.046, 7.036], [7.332, 4.656, 2.669], [12.3, 12.119, 10.123], [9.553, 5.422, 8.664], [10.87, 2.46, 14.086], [1.815, 5.484, 1.807], [3.05, 0.515, 1.919]], "Ga": [[1.908, 6.653, 9.851], [0.827, 11.773, 1.109], [11.007, 7.512, 13.938], [5.036, 5.283, 8.416], [0.709, 7.453, 12.917], [10.411, 6.475, 3.531], [12.915, 10.647, 5.814], [3.918, 8.671, 7.417], [13.57, 8.842, 2.297], [10.118, 11.64, 4.663], [7.901, 8.072, 1.563], [13.385, 4.648, 5.084], [2.304, 5.423, 6.374], [11.895, 6.676, 11.037], [5.433, 10.869, 6.017], [2.393, 10.474, 4.13], [7.252, 11.633, 11.087]], "Se": [[10.773, 7.406, 9.021], [0.341, 9.161, 4.517], [11.624, 6.146, 5.601], [1.137, 5.823, 4.123], [8.733, 1.537, 5.89], [6.688, 1.034, 2.851], [9.692, 0.119, 2.362], [7.66, 10.251, 6.638], [9.31, 11.951, 2.411], [10.976, 3.56, 8.423], [2.244, 8.401, 11.394], [6.605, 3.572, 9.189], [4.199, 9.005, 4.945], [7.58, 12.474, 13.327], [10.591, 12.214, 8.389], [0.419, 5.069, 12.647], [9.166, 10.27, 10.576], [5.419, 10.15, 10.649], [4.576, 0.38, 7.611], [9.025, 0.418, 10.281], [0.651, 11.953, 12.82], [2.038, 1.567, 10.2], [7.981, 4.982, 10.42], [10.465, 5.586, 12.603], [9.45, 9.215, 0.218], [10.898, 9.524, 5.399], [3.331, 4.796, 10.071], [5.785, 7.533, 8.352], [8.39, 7.62, 3.841], [8.171, 1.745, 12.208], [1.757, 7.512, 7.551], [6.342, 8.535, 12.104], [13.179, 9.974, 9.497], [12.4, 2.526, 4.635], [10.734, 11.472, 11.838], [2.755, 12.468, 11.83], [8.452, 12.435, 6.233], [5.542, 12.561, 4.29], [12.246, 12.929, 4.991], [0.232, 10.968, 7.713], [1.976, 13.38, 9.852], [5.947, 1.443, 12.051], [5.619, 13.644, 13.556], [3.437, 2.284, 8.311], [4.435, 4.56, 6.166], [12.833, 3.352, 1.065], [1.615, 12.468, 5.274], [12.691, 8.53, 12.446], [8.334, 5.571, 6.667], [13.312, 0.456, 12.248], [3.211, 1.928, 3.849], [4.033, 11.013, 7.987], [4.1, 5.638, 2.249], [13.891, 5.349, 10.407], [9.703, 4.138, 3.005], [6.827, 2.775, 1.231], [0.37, 4.225, 7.219], [5.857, 9.299, 1.723], [7.524, 5.828, 0.512], [0.635, 14.042, 2.22], [13.094, 0.801, 8.315], [6.738, 2.233, 4.866], [2.704, 2.217, 0.206], [7.072, 13.55, 9.636], [11.177, 0.098, 0.48], [12.782, 10.858, 1.383], [11.755, 2.271, 11.856], [1.465, 7.892, 1.089], [12.175, 6.852, 1.906], [2.914, 11.032, 1.865], [4.791, 8.563, 13.889]], "Sn": [[4.872, 5.731, 13.779], [0.227, 1.52, 0.227], [0.413, 1.651, 6.227], [10.172, 3.757, 5.86], [3.68, 13.93, 5.282]]}}, "structure_relaxed_by_dft": {"cubic_cell_side_angstrom": 14.076, "positions_angstrom": {"As": [[11.282, 0.019, 6.786], [7.38, 4.731, 2.588], [12.3, 12.168, 10.208], [9.56, 5.271, 8.671], [10.746, 2.356, 13.913], [1.895, 5.529, 1.851], [3.024, 0.736, 2.101]], "Ga": [[1.852, 6.762, 9.915], [0.941, 11.927, 1.169], [10.984, 7.568, 13.929], [4.92, 5.204, 8.679], [0.711, 7.654, 12.898], [10.447, 6.541, 3.509], [12.933, 10.653, 5.747], [3.703, 8.773, 7.33], [13.647, 8.928, 2.266], [10.193, 11.585, 4.513], [7.85, 8.049, 1.482], [13.362, 4.604, 5.025], [2.276, 5.523, 6.335], [11.888, 6.688, 11.053], [5.529, 10.901, 6.224], [2.494, 10.654, 4.176], [7.194, 11.058, 10.783]], "Se": [[10.809, 7.259, 8.955], [0.485, 9.278, 4.49], [11.624, 6.122, 5.585], [1.114, 5.928, 4.107], [8.575, 1.578, 5.653], [6.437, 1.18, 2.622], [9.894, 0.338, 2.537], [7.761, 10.114, 6.744], [9.01, 12.249, 2.558], [10.938, 3.388, 8.294], [1.982, 8.725, 11.211], [6.569, 3.537, 9.261], [4.285, 9.117, 4.986], [7.252, 11.525, 13.142], [10.561, 12.182, 8.086], [0.567, 5.256, 12.692], [9.361, 10.128, 10.327], [5.494, 9.221, 10.289], [4.723, 0.867, 7.713], [8.516, 0.132, 9.999], [0.877, 11.996, 12.823], [1.861, 1.643, 10.078], [8.017, 4.84, 10.519], [10.485, 5.605, 12.631], [9.468, 9.292, 0.319], [10.944, 9.477, 5.264], [3.392, 5.051, 10.437], [5.717, 7.652, 8.336], [8.327, 7.562, 3.781], [7.945, 1.177, 12.188], [1.637, 7.555, 7.578], [6.402, 7.735, 11.995], [12.9, 10.022, 9.407], [12.343, 2.54, 4.483], [10.483, 11.721, 11.65], [2.882, 12.65, 11.66], [8.606, 12.281, 6.435], [5.815, 12.65, 4.583], [12.298, 12.885, 4.829], [0.183, 10.984, 7.736], [1.793, 13.381, 9.733], [5.71, 0.85, 12.327], [5.507, 12.931, 13.724], [2.886, 2.286, 8.023], [4.573, 5.109, 6.284], [12.63, 3.462, 0.891], [1.821, 12.566, 5.517], [12.592, 8.634, 12.407], [8.317, 5.52, 6.701], [13.332, 0.43, 12.188], [3.166, 2.075, 4.123], [4.098, 10.971, 8.187], [4.148, 5.574, 2.422], [13.888, 5.353, 10.453], [9.721, 4.177, 2.962], [6.88, 2.904, 1.019], [0.429, 4.176, 7.144], [5.691, 9.097, 1.441], [7.607, 5.824, 0.398], [0.615, 0.083, 2.32], [12.989, 0.773, 8.209], [6.606, 2.361, 4.656], [2.61, 2.386, 0.358], [6.64, 12.992, 9.481], [11.264, 0.088, 0.573], [12.852, 10.941, 1.358], [11.654, 2.112, 11.696], [1.602, 8.005, 1.092], [12.247, 6.925, 1.911], [3.056, 11.247, 1.954], [4.728, 8.092, 13.629]], "Sn": [[4.947, 5.145, 13.92], [0.131, 1.602, 0.264], [0.463, 1.539, 6.094], [10.143, 3.731, 5.733], [3.9, 14.028, 5.469]]}}, "run_times": ["melt and quench on a learned NEP in LAMMPS, and an anneal on PET-MAD-S 1.6, 6 runs (100 atoms): 1,045 to 1,451 s each on 4 vCPUs (AMD EPYC).", "r²SCAN+rVV10 relaxation in VASP, 6 runs (100 atoms): 557 to 2,088 s each on 16 vCPUs (AMD EPYC, Intel Xeon).", "r²SCAN response to a field in VASP, with no result, 2 runs: 110 to 133 s each on 16 vCPUs (AMD EPYC).", "r²SCAN+rVV10 elastic constants in VASP, 6 runs (100 atoms): 796 to 1,444 s each on 16 vCPUs (AMD EPYC, Intel Xeon).", "HSE06 levels in VASP, 4 runs (100 atoms): 163 to 212 s each on 16 vCPUs (AMD EPYC, Intel Xeon).", "r²SCAN optical spectrum in VASP, 4 runs (100 atoms): 580 to 787 s each on 16 vCPUs (AMD EPYC).", "r²SCAN response to a field in VASP, 2 runs (100 atoms): 1,843 to 2,732 s each on 16 vCPUs (AMD EPYC).", "r²SCAN+rVV10 force constants in VASP, 2 runs (100 atoms): 722 to 738 s each on 16 vCPUs (AMD EPYC)."]}